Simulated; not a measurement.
{"formula": "Sm3InN", "space_group": "Pm-3m", "property": "Bader charges", "method": {"name": "r²SCAN, with Bader's analysis of the density", "program": "our DFT code", "known_error": "In our tests on ten compounds of lanthanides with 4f in the core, our DFT code's charge on the lanthanide was 0.03 to 0.08 e higher than VASP's, and no other element's differed by more."}, "notes": ["A Bader charge is not an oxidation state: in a salt it's usually smaller, and in an alloy it also counts how the atoms share the space.", "Our own script averages the atoms' charges, and gives any maximum of the density on a bond between two like atoms of a non-metal or metalloid to those atoms.", "Electrons between the atoms, as in an electride, count as an atom's unless the density has a maximum there.", "The remaining notes are on the crystal's structure and ground state.", "Sm is calculated as trivalent, with its 4f electrons held in the core, so their moment and levels are left out. Its PAW file is pslibrary's, regenerated with an added f projector that was set by agreement with VASP."], "values": {"mean_charges_e": {"Sm": 1.33, "In": -2.04, "N": -1.94}, "mean_basin_volumes_Å3": {"Sm": 21.1, "In": 41.9, "N": 14.9}}, "structure": {"cell": {"a": 4.936}, "sites": [["Sm", "3c", 0, 0.5, 0.5], ["In", "1a", 0, 0, 0], ["N", "1b", 0.5, 0.5, 0.5]], "relaxed_in": "r²SCAN", "starting_structure": "a measured one from the Crystallography Open Database"}, "ground_state": {"method": "r²SCAN", "program": "our DFT code", "energy_above_hull_meV_per_atom": 0, "magnetic_order_without_4f_moments": "none"}, "run_times": {"this_property": ["Our DFT code, r²SCAN single point with Bader charges (5 atoms, 686 k-points): 8 s on 4 vCPUs (AMD EPYC)."]}}